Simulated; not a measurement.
{"formula": "TlGdSe2", "space_group": "R-3m", "property": "electronic permittivity and Born charges", "method": {"name": "HSE06 perturbation theory, with the ions held, on the structure from r²SCAN+rVV10, in its magnetic order and averaged over that order's domains", "program": "dft", "known_error": "In our tests of HSE06 on 15 magnetic insulators, beside four in which it gave no value or didn't finish, the electronic permittivity was typically 6% from the measured one, and no crystal's mean error was much over 10%, except in two compounds of Eu, whose values were 20 and 51% too high."}, "notes": ["The structure's stability wasn't tested in HSE06.", "The values leave out spin–orbit coupling.", "The remaining notes are on the crystal's structure and ground state.", "The gap in r²SCAN+rVV10 is typically 20 to 30% too narrow, by our tests.", "r²SCAN+rVV10 can choose the wrong magnetic order, or give one to a crystal that really has none."], "caution": "Some of these results are doubtful; see the notes after them.", "structure": {"cell": {"a": 4.182, "c": 23.038}, "sites": [["Tl", "3a", 0, 0, 0], ["Gd", "3b", 0, 0, 0.5], ["Se", "6c", 0, 0, 0.236]], "relaxed_in": "r²SCAN+rVV10", "starting_structure": "a calculated one from the Materials Project"}, "values": {"electronic_permittivity": null, "refractive_index": null, "principal_refractive_indices": null, "birefringence": null, "reflectance_below_the_gap": null, "electronic_polarisability_Å3_per_formula_unit": null, "electronic_permittivity_tensor": null, "born_charges_e": null}, "ground_state": {"method": "r²SCAN+rVV10", "program": "dft", "energy_above_hull_meV_per_atom": 0, "magnetic_order": "antiferromagnetic"}, "notes_on_the_results": {"notes": ["The field's first k-mesh was too coarse, so HSE06's response is from a finer one.", "The numbers that follow are only as calculated, and are too unsure to count as results. The response to a field didn't converge with the k-points of our usual mesh, nor with those of a finer one.", "Electronic permittivity ε∞, with the ions held: 6.95 in the plane of a and b and 7.53 along c, with a mean of 7.15. Well below the gap and above the vibrations, the mean gives a refractive index of 2.673, and the birefringence is 0.107, with the higher index for a field along c.", "Born charges in e, as means over directions: Tl +2.17 (principal values +1.69, +1.69 and +3.12), Gd +3.73 (principal values +2.76, +4.22 and +4.22), Se −2.95.", "Where the gap without exact exchange is narrow or closed, as it is here, HSE06's electronic permittivity can be far off.", "The remaining notes are on the crystal's structure and ground state.", "In rougher runs, whose k-points may differ, another magnetic order lies only 0.5 meV per Gd above the one that is given, and has a gap in r²SCAN+rVV10 that is about 0.5 eV wider."]}, "run_times": {"this_property": ["HSE06 single point (8 atoms, 25 k-points, spin-polarised): 24 s on 16 vCPUs (AMD EPYC).", "HSE06 DFPT permittivity and Born charges with their ground state, 2 runs (8 atoms, spin-polarised): 15 min (25 k-points) and 57 min (80 k-points) on 32 vCPUs.", "PBEsol single point, 2 runs (8 atoms, spin-polarised): 9 s (48 k-points) and 20 s (200 k-points) on 4 vCPUs (AMD EPYC).", "PBEsol single point with band energies (8 atoms, 200 k-points, bands at 168 k-points, spin-polarised): 17 s on 16 vCPUs (AMD EPYC).", "PBEsol single point with band energies (8 atoms, 200 k-points, bands at 20 k-points, spin-polarised): 29 s on 4 vCPUs (AMD EPYC).", "Together these used 38 vCPU-hours."]}}